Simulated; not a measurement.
{"formula": "Nb3Au2", "space_group": "I4/mmm", "property": "pair of antisites", "of": {"defect": "Au and Nb on each other's sites", "charge": 0}, "method": {"name": "r²SCAN supercell, relaxed in a fixed cell", "program": "dft", "known_error": "It wasn't checked against measurement; in seven tests a larger cell changed it by up to 0.34 eV, and may change it by more where the two atoms aren't neighbours or leave their sites."}, "notes": ["Two nearby atoms of unlike elements, from among Au and Nb, were exchanged in a supercell of 50 atoms that repeats every 9.3 Å, and all atoms were relaxed in the fixed cell.", "An element's sites are numbered in the order in which the structure lists them.", "The values leave out spin–orbit coupling."], "structure": {"cell": {"a": 3.403, "c": 15.275}, "sites": [["Nb", "2a", 0, 0, 0], ["Nb", "4e", 0, 0, 0.3999], ["Au", "4e", 0, 0, 0.1995]], "relaxed_in": "r²SCAN", "starting_structure": "a measured one from the Crystallography Open Database"}, "values": {"energy_to_exchange_two_nearby_atoms_eV": 1.36}, "ground_state": {"method": "r²SCAN", "program": "dft", "energy_above_hull_meV_per_atom": 0, "magnetic_order": "none"}, "notes_on_the_results": {"notes": ["The cheapest pair is Au–Nb2 (3.06 Å), whose exchange takes 1.36 eV.", "The mean distance to the atoms that were nearest to each site goes from 2.89 to 2.90 Å with Nb on Au's site and from 2.89 to 2.92 Å with Au on Nb2's site.", "A learned potential (PET-OMat) gave DFT its first guesses, and found no other low minimum by pushing the atoms around this pair, leaving aside any in which it goes back. Also relaxed: Au–Nb2 (2.84 Å), 0.59 eV higher; Au–Nb1 (3.05 Å), 0.80 eV higher."]}, "run_times": {"this_property": ["The learned potential PET-OMat, relaxations of a supercell with an antisite pair (50 atoms, 3 defect positions): 17 s on 16 vCPUs (Intel Xeon).", "r²SCAN relaxation in a fixed cell, 4 runs (50 atoms, 18 k-points): from 3.9 min (4 steps) to 8.0 min (7 steps) on 16 vCPUs (AMD EPYC), summing to 24 min.", "r²SCAN single point, 8 runs: from 23 s (5 atoms, 1,680 k-points) to 17 min (50 atoms, 168 k-points) on 16 vCPUs (AMD EPYC), summing to 53 min.", "r²SCAN single point (5 atoms, 180 k-points): 5 s on 4 vCPUs (AMD EPYC).", "Together these used 21 vCPU-hours.", "Its runs, timed or not, include those on the perfect crystal."]}}